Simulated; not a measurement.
{"formula": "CuMgF5", "space_group": "Immm", "property": "relaxed structure and formation energy", "method": {"name": "r²SCAN", "program": "dft", "known_error": "On oxides and halides in our tests, it missed measured formation enthalpies by 0.07 eV per atom and volumes by 1% on average. Its competing phases and elements may have used any of our builds. Put on one zero, their energies agreed within 0.13 meV per atom in nine of ten, but about one magnetic run in fifty ended in another state."}, "notes": ["A learned potential took the relaxation's first steps, and DFT finished it. No distortion of lower symmetry was looked for, except any that an order of spins or orbitals brings, so the crystal may be unstable against one.", "The hull is built from a list of measured and predicted phases of these elements, in the same method. Most of those were relaxed by a learned potential and then loosely by DFT, which in a few left the potential's cell as it was.", "In our tests the cohesive energies of 22 transition metals missed by 0.4 eV per atom on average, and a compound carries its elements' errors in proportion.", "A label such as F1 counts that element's sites, in the structure's order.", "The formation energy is relative to fcc Cu, hcp Mg and F₂ molecules.", "Its gap is called direct or indirect in the zone of the magnetic cell, which is twice as large as the crystal's primitive cell and folds its bands.", "r²SCAN can choose the wrong magnetic order, or give one to a crystal that really has none."], "caution": "Some of these results are doubtful; see the notes after them.", "values": {"formation_energy_eV_per_atom": -2.514, "energy_above_hull_meV_per_atom": 80, "cohesive_energy_eV_per_atom": 3.94, "band_gap_eV": 1.98, "gap_is_direct": true, "least_direct_gap_eV": 1.98, "density_g_per_cm3": 3.61, "volume_Å3_per_atom": 12.02, "magnetic_order": "antiferromagnetic", "kind_of_order_is_decided_in_this_method": true, "net_moment_μB_per_formula_unit": 0.0, "dimensions_of_bonding": 3, "is_polar": false, "nearest_neighbours_Å": {"Cu–F": 1.82, "Mg–F": 1.89}, "neighbours": {"Cu": "6 F (2 at 1.82, 2 at 1.86 and 2 at 1.89 Å) [CuF₆ octahedron]", "Mg": "6 F (2 at 1.89 and 4 at 2.17 Å, the nearest two 180° apart)", "F1": "2 Cu at 1.82 Å (180° apart)", "F2": "1 Cu at 1.89 Å and 2 Mg at 2.17 Å", "F3": "1 Cu at 1.86 Å and 1 Mg at 1.89 Å"}, "shortest_distances_of_other_pairs_Å": {"Cu–Mg": 3.58, "Cu–Cu": 3.64, "Mg–Mg": 3.64}, "lowest_mixture_of_other_formulas": [{"formula": "CuF3", "space_group": "R-3c", "share_of_atoms": 0.571, "formation_energy_eV_per_atom": -1.662, "structure_is_from": "our own calculations"}, {"formula": "MgF2", "space_group": "P4_2/mnm", "share_of_atoms": 0.429, "formation_energy_eV_per_atom": -3.835, "structure_is_from": "the Materials Project"}], "energy_above_that_mixture_meV_per_atom": 80}, "structure": {"cell": {"a": 3.64, "b": 6.168, "c": 7.499}, "sites": [["Cu", "2a", 0, 0, 0], ["Mg", "2c", 0.5, 0.5, 0], ["F", "2b", 0, 0.5, 0.5], ["F", "4g", 0, 0.307, 0], ["F", "4i", 0, 0, 0.2479]], "relaxed_in": "r²SCAN", "before_relaxation": {"source": "a calculated one from the Alexandria database", "space_group": "Immm", "cell": {"a": 3.695, "b": 6.276, "c": 7.601}, "sites": [["Cu", "2a", 0, 0, 0], ["Mg", "2c", 0.5, 0.5, 0], ["F", "2b", 0, 0.5, 0.5], ["F", "4g", 0, 0.3084, 0], ["F", "4i", 0, 0, 0.2488]]}}, "notes_on_the_results": {"notes": ["Through its 6 F, Cu shares corners with 2 Cu (Cu–F–Cu 180°) and 6 Mg. Through its 6 F, Mg shares edges with 2 Mg, and corners with 6 Cu.", "Another structure of this formula, one from the Materials Project in space group C2/c, lies 21 meV per atom below the crystal. That structure has a formation energy of −2.535 eV per atom and 11.6 Å³ per atom, and is listed with 14 atoms in its primitive cell. On its own mesh of k-points, that structure's gap is 1.4 eV in r²SCAN (a full calculation may find another magnetic order, and a gap that differs by about 1 eV).", "Without a U, the gap in r²SCAN of a compound with moments on an open d shell can be several times too narrow."]}, "run_times": {"relaxation_and_ground_state": ["The learned potential PET-MAD, first guess at the structure, which DFT may not use (7 atoms): 12 s on 4 vCPUs (Intel Xeon).", "r²SCAN single point, 7 runs: from 9 s (7 atoms, 360 k-points, light settings) to 27 s (14 atoms, 180 k-points, spin-polarised, light settings) on 4 vCPUs (Intel Xeon), summing to 2.0 min.", "r²SCAN single point, 7 runs (spin-polarised): from 5 s (14 atoms, 180 k-points, light settings) to 37 s (28 atoms, 144 k-points, light settings) on 16 vCPUs, summing to 1.8 min.", "r²SCAN relaxation, 3 runs (spin-polarised): from 5 s (7 atoms, 256 k-points, 5 steps) to 12 s (7 atoms, 540 k-points, 2 steps) on 16 vCPUs, summing to 26 s.", "r²SCAN single point with band energies, 2 runs (14 atoms, 243 k-points, spin-polarised): 7 s (bands at 24 k-points) and 15 s (bands at 108 k-points) on 16 vCPUs (AMD EPYC).", "Together these used 50 vCPU-minutes."]}}